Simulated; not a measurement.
{"material": "amorphous Ta₄₈Te₅₂ oxide", "family": "optical oxide films and glasses", "design": {"base": "Te", "second": "Ta", "second_percent": 48, "third": null, "third_percent": 0, "fourth": null, "fourth_percent": 0}, "nominal_atomic_percent": {"O": 69.14, "Ta": 14.81, "Te": 16.05}, "method": "One cell of this glass, which learned potentials quenched from the melt and DFT then relaxed. One cell's values scatter about the glass's. Springs kept the hot anions from pairing. So fast a quench leaves more disorder than a real glass has, and the composition may really crystallise or unmix. VASP then calculated the cells in r²SCAN+rVV10 at one k-point, without spin. A cell counts as relaxed if no force is over 0.15 eV/Å. A learned potential proposes how the ions follow a strain or a field, and directions in which it slides are pinned. That can leave one cell's modulus a fifth too high. The moduli are Voigt's averages, an upper bound. Neighbours are counted within 1.32 times the cation's usual distance to its three nearest anions, and their means are over the cations. The mean bond length averages each kind of bond's median. The formation energy is from the elements' crystals and molecules, whose runs had their own cutoff and k-meshes, with no correction. The electrons' responses are plain r²SCAN's. The spectrum is of independent electrons on a finer mesh, with the empty bands raised by HSE06's shift. Tauc's line is fitted where α is 30,000 to 200,000 per cm, and no gap is given where it ends well below the cells' lowest transitions. The index is at 633 nm, from ε∞ in a finite field, with that spectrum's dispersion.", "check_against_measurements": {"summary": "Against measurements on dense films and bulk glasses of oxides and oxynitrides, this method's mean error, and its root-mean-square error in a change, were: density 1% low and 5% (45 cases); Young's modulus 18% low and 21% (29 cases); index 1% high and 3% (34 cases); dielectric constant κ 3% low and 37% (76 cases); Tauc gap 13% low and 23% (31 cases, and 1 with no value). Over amorphous materials of all sorts, they were 1% high and 2% for 50 bond lengths, and 1% high and 13% for 53 coordination numbers. No formation energy or thermal conductivity was compared.", "properties": {"density": {"bar": "met", "least_change_taken_as_resolved": "12%"}, "Young's modulus": {"bar": "missed, with an error in a change of 21% (23% among films), against a bar of 11% and 64% for predicting no change", "least_change_taken_as_resolved": "26%"}, "refractive index": {"bar": "missed, with an error in a change of 4.1% among films, against a bar of 3.5% and 19% for predicting no change", "least_change_taken_as_resolved": "7%"}, "dielectric constant κ": {"bar": "missed, with an error in a change of 37% (45% among films), against a bar of 15% and 90% for predicting no change", "least_change_taken_as_resolved": "57%"}, "Tauc gap": {"bar": "missed, with an error in a change of 23%, against a bar of 9% and 39% for predicting no change", "least_change_taken_as_resolved": "26%"}, "mean bond length": {"bar": "missed, with an error in a change of 2.7% among films, against a bar of 2% and 22% for predicting no change", "least_change_taken_as_resolved": "4%"}, "mean coordination number": {"bar": "missed, with an error in a change of 13% (15% among films), against a bar of 10% and 69% for predicting no change", "least_change_taken_as_resolved": "17%"}}}, "atoms_in_the_cell": {"O": 67, "Ta": 14, "Te": 16}, "density_g_per_cm3": 6.542, "youngs_modulus_gpa": 57.992, "mean_coordination": 5.033, "mean_bond_length_angstrom": 1.988, "formation_energy_ev_per_atom": -2.056, "static_dielectric_constant": 28.663, "refractive_index": 2.161, "tauc_gap_ev": 3.826, "bulk_modulus_gpa": 39.704, "shear_modulus_gpa": 23.075, "electronic_dielectric_constant": 4.431, "hse06_gap_between_levels_at_gamma_ev": 3.906, "failures": [], "structure_from_the_learned_potential": {"cubic_cell_side_angstrom": 11.237, "positions_angstrom": {"O": [[1.328, 1.671, 4.705], [6.439, 2.777, 10.793], [2.871, 6.488, 9.126], [5.901, 7.076, 8.274], [4.479, 1.075, 5.549], [4.092, 2.016, 8.315], [9.806, 10.539, 6.364], [11.216, 10.761, 8.67], [3.569, 9.44, 1.706], [10.163, 4.556, 7.335], [2.447, 0.8, 2.448], [5.917, 6.124, 5.529], [0.965, 10.346, 1.094], [0.372, 4.601, 4.58], [1.347, 3.363, 2.156], [2.752, 11.045, 9.77], [8.676, 9.656, 3.645], [1.673, 1.449, 8.23], [9.515, 10.244, 0.814], [8.363, 6.448, 6.889], [11.049, 6.808, 6.481], [9.896, 4.41, 10.046], [0.228, 10.645, 3.806], [10.708, 1.985, 6.498], [9.433, 3.115, 3.255], [6.377, 0.232, 9.447], [5.072, 4.447, 7.526], [5.309, 4.415, 1.431], [3.337, 3.209, 5.37], [9.039, 7.793, 1.484], [3.158, 10.722, 4.345], [3.543, 10.206, 7.171], [2.44, 3.784, 9.475], [5.296, 7.038, 2.884], [2.676, 5.383, 0.477], [8.348, 6.973, 10.26], [6.059, 10.549, 4.006], [8.514, 1.951, 9.007], [1.31, 1.704, 10.989], [8.049, 1.251, 4.583], [4.367, 0.997, 11.024], [10.494, 7.661, 4.142], [1.72, 8.443, 3.492], [6.722, 2.244, 2.482], [8.031, 4.519, 0.656], [5.913, 3.216, 5.061], [7.705, 4.814, 8.827], [1.215, 10.826, 6.33], [1.931, 8.077, 0.087], [8.304, 4.011, 5.668], [4.696, 7.263, 0.107], [10.613, 8.526, 10.072], [4.075, 2.556, 2.729], [10.896, 1.312, 1.904], [8.618, 9.765, 9.077], [2.221, 6.618, 5.517], [7.027, 9.316, 11.192], [6.24, 10.498, 6.834], [2.986, 5.059, 3.478], [1.531, 4.038, 6.968], [1.618, 8.699, 8.505], [4.745, 8.518, 5.181], [3.715, 3.087, 0.216], [6.532, 1.996, 7.248], [7.349, 5.0, 3.254], [9.246, 2.252, 0.319], [6.12, 0.274, 1.075]], "Ta": [[4.777, 10.365, 5.744], [2.034, 4.755, 5.215], [11.142, 0.39, 5.411], [8.777, 8.713, 10.964], [6.501, 5.75, 7.35], [8.249, 3.268, 10.308], [2.078, 10.211, 2.685], [3.076, 1.494, 4.152], [1.953, 10.622, 8.182], [5.43, 2.22, 1.033], [2.896, 1.848, 9.973], [2.992, 4.026, 1.93], [4.834, 2.714, 6.748], [7.5, 3.216, 4.168]], "Te": [[6.203, 7.599, 4.4], [10.134, 8.954, 2.626], [6.784, 5.628, 1.539], [7.533, 0.09, 3.146], [9.355, 5.89, 8.942], [11.053, 0.36, 0.219], [3.43, 7.502, 1.408], [0.862, 7.992, 5.279], [0.297, 2.96, 7.897], [1.177, 7.349, 9.776], [9.706, 5.489, 5.678], [5.457, 10.463, 10.823], [10.13, 9.382, 7.996], [7.513, 0.527, 7.916], [3.725, 5.084, 10.061], [10.421, 3.193, 1.705]]}}, "structure_relaxed_by_dft": {"cubic_cell_side_angstrom": 11.275, "positions_angstrom": {"O": [[1.328, 1.723, 4.712], [6.439, 2.768, 10.851], [2.882, 6.504, 9.188], [5.901, 7.147, 8.34], [4.46, 1.091, 5.596], [4.097, 2.081, 8.363], [9.853, 10.6, 6.4], [11.272, 10.774, 8.691], [3.56, 9.47, 1.723], [10.238, 4.588, 7.349], [2.438, 0.81, 2.474], [5.993, 6.17, 5.584], [0.977, 10.403, 1.085], [0.306, 4.654, 4.682], [1.331, 3.384, 2.139], [2.819, 11.104, 9.737], [8.691, 9.668, 3.641], [1.671, 1.462, 8.256], [9.574, 10.275, 0.79], [8.393, 6.412, 7.001], [11.09, 6.862, 6.477], [9.896, 4.416, 10.074], [0.26, 10.708, 3.831], [10.781, 2.011, 6.542], [9.448, 3.079, 3.168], [6.329, 0.189, 9.456], [5.089, 4.483, 7.554], [5.327, 4.393, 1.47], [3.376, 3.246, 5.389], [9.101, 7.821, 1.485], [3.181, 10.77, 4.346], [3.536, 10.226, 7.138], [2.436, 3.805, 9.531], [5.308, 7.004, 2.946], [2.712, 5.395, 0.484], [8.392, 7.009, 10.279], [6.064, 10.673, 3.991], [8.441, 1.942, 9.057], [1.326, 1.69, 11.006], [8.126, 1.231, 4.573], [4.358, 0.974, 11.098], [10.569, 7.701, 4.139], [1.726, 8.48, 3.514], [6.717, 2.177, 2.54], [8.022, 4.507, 0.669], [5.997, 3.226, 5.134], [7.713, 4.831, 8.893], [1.209, 10.922, 6.35], [1.926, 8.078, 0.092], [8.507, 3.922, 5.619], [4.71, 7.319, 0.159], [10.648, 8.545, 10.087], [4.07, 2.565, 2.746], [10.941, 1.328, 1.851], [8.674, 9.828, 9.135], [2.214, 6.634, 5.529], [7.067, 9.378, 11.22], [6.254, 10.537, 6.828], [2.937, 5.047, 3.496], [1.572, 4.026, 6.993], [1.646, 8.729, 8.546], [4.782, 8.554, 5.162], [3.728, 3.084, 0.22], [6.512, 1.951, 7.291], [7.371, 4.974, 3.266], [9.293, 2.262, 0.277], [6.14, 0.273, 1.056]], "Ta": [[4.79, 10.41, 5.725], [2.026, 4.772, 5.239], [11.152, 0.433, 5.425], [8.825, 8.757, 11.0], [6.503, 5.806, 7.433], [8.243, 3.292, 10.333], [2.062, 10.259, 2.701], [3.077, 1.514, 4.173], [1.966, 10.655, 8.17], [5.433, 2.202, 1.04], [2.928, 1.844, 9.997], [2.99, 4.031, 1.927], [4.852, 2.748, 6.755], [7.571, 3.191, 4.18]], "Te": [[6.234, 7.617, 4.418], [10.152, 8.986, 2.647], [6.789, 5.607, 1.569], [7.557, 0.111, 3.122], [9.382, 5.91, 8.979], [11.115, 0.357, 0.193], [3.417, 7.544, 1.418], [0.875, 8.035, 5.29], [0.324, 2.98, 7.936], [1.183, 7.381, 9.799], [9.774, 5.506, 5.7], [5.475, 10.474, 10.866], [10.156, 9.428, 8.025], [7.498, 0.506, 7.956], [3.72, 5.086, 10.098], [10.451, 3.196, 1.641]]}}, "run_times": ["melt and quench on the learned potential PET-MAD-S 1.6 (with VASP's single points, to correct its pressure), 6 runs (97 to 104 atoms): 8,537 to 15,334 s each on 4 vCPUs (AMD EPYC).", "r²SCAN+rVV10 relaxation in VASP, 6 runs (97 to 104 atoms): 404 to 969 s each on 16 vCPUs (AMD EPYC, Intel Xeon).", "r²SCAN response to a field in VASP, 4 runs (97 to 104 atoms): 1,326 to 2,143 s each on 16 vCPUs (AMD EPYC, Intel Xeon).", "r²SCAN+rVV10 force constants in VASP, 4 runs (97 to 104 atoms): 377 to 992 s each on 16 vCPUs (AMD EPYC, Intel Xeon).", "r²SCAN+rVV10 elastic constants in VASP, 5 runs (97 to 104 atoms): 1,110 to 1,377 s each on 16 vCPUs (AMD EPYC).", "HSE06 levels in VASP, 4 runs (97 to 104 atoms): 191 to 315 s each on 16 vCPUs (AMD EPYC, Intel Xeon).", "r²SCAN optical spectrum in VASP, 4 runs (97 to 104 atoms): 431 to 1,059 s each on 16 vCPUs (AMD EPYC, Intel Xeon).", "r²SCAN response to a field in VASP (again, by damped steps, as the Born charges had missed their sum rule) (97 atoms): 4,778 s on 16 vCPUs (AMD EPYC).", "r²SCAN+rVV10 elastic constants in VASP, with no result: 973 s on 16 vCPUs (AMD EPYC)."]}